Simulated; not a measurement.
{"formula": "LaNbO4", "space_group": "P2/c", "property": "electronic permittivity and Born charges", "method": {"name": "HSE06 perturbation theory, with the ions held, on the structure from r²SCAN", "program": "dft", "known_error": "In our tests of HSE06 on 19 crystals without moments, the electronic permittivity was typically 2% from the measured one, and at worst 35% too low."}, "notes": ["The indices and the reflectance, at normal incidence, hold well below the gap and above the vibrations, and the polarisability is by Clausius and Mossotti's relation. A single permittivity is a mean over directions, and the single index and the reflectance follow from the mean electronic permittivity. The principal indices are listed lowest first, and the birefringence is their spread.", "Tensors have x along a and y in the plane of a and b, and a Born tensor is that of the atom at its site's listed position, with a row for each direction of the field. An element's sites are numbered in the structure's order.", "The structure's stability wasn't tested in HSE06.", "The remaining notes are on the crystal's structure and ground state.", "In a wide-gap oxide of Ti, V, Nb, Ta, Mo or W, the gap in r²SCAN is typically 0 to 15% below the measured edge of absorption, by our tests."], "caution": "The crystal's structure or ground state is in some doubt; see the notes after the results.", "values": {"electronic_permittivity": 4.28, "refractive_index": 2.07, "principal_refractive_indices": [2.03, 2.036, 2.137], "birefringence": 0.107, "reflectance_below_the_gap": 0.121, "electronic_polarisability_Å3_per_formula_unit": 10.3, "electronic_permittivity_tensor": [[4.5, 0, 0.16], [0, 4.12, 0], [0.16, 0, 4.22]], "born_charges_e": [{"site": "La", "mean": 4.48, "tensor": [[4.95, 0, 0.22], [0, 4.12, 0], [0.17, 0, 4.36]]}, {"site": "Nb", "mean": 5.54, "tensor": [[5.84, 0, 0.3], [0, 5.38, 0], [0.5, 0, 5.41]]}, {"site": "O1", "mean": -2.51, "tensor": [[-2.7, -1.28, -1.0], [-1.27, -2.65, -0.33], [-1.09, -0.39, -2.16]]}, {"site": "O2", "mean": -2.5, "tensor": [[-2.69, 0.17, 0.74], [0.18, -2.1, -0.52], [0.76, -0.47, -2.72]]}]}, "measured": ["Measured on LaNbO4 (C2/c): refractive index 2.2 (at 589 nm, greatest principal value).", "Measured on LaNbO4 (C2/c): refractive index 2.087 (at 589 nm, least principal value).", "Measured on LaNbO4 (fergusonite, C2/c): refractive index 2.094 (single crystal, middle principal value)."], "structure": {"cell": {"a": 5.299, "b": 5.711, "c": 5.496, "beta": 95.76}, "sites": [["La", "2e", 0, 0.2396, 0.25], ["Nb", "2f", 0.5, 0.69, 0.25], ["O", "4g", 0.2627, 0.0981, 0.6105], ["O", "4g", 0.275, 0.4393, 0.9834]], "relaxed_in": "r²SCAN", "starting_structure": "a calculated one from the Alexandria database"}, "ground_state": {"method": "r²SCAN", "program": "dft", "energy_above_hull_meV_per_atom": 7, "magnetic_order": "none"}, "notes_on_the_results": {"notes": ["The remaining notes are on the crystal's structure and ground state.", "The crystal lies 7 meV per atom above another structure of this formula, a measured one (COD 1525401) in space group C2/c."]}, "run_times": {"this_property": ["HSE06 single point (12 atoms, 3×3×3 k-mesh): 9 s on 16 vCPUs (AMD EPYC).", "HSE06 DFPT permittivity and Born charges with their ground state (12 atoms, 3×3×3 k-mesh, further k-points of its own for the field's response): 42 s on 16 vCPUs (AMD EPYC).", "Together these used 14 vCPU-minutes."]}}